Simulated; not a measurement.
{"property": "hyperfine couplings of a paramagnetic defect, as ESR and ENDOR would see them", "host": "monoclinic ZrO₂", "formula": "ZrO2", "defect": "Si on a site of Zr next to Ta on a site of Zr", "symbol": "Si_Zr–Ta_Zr", "charge": 0, "spin_S": "1/2", "method": "Every coupling is calculated by DFT, and not measured, in the plane-wave PAW program VASP 6.6.1 (a patched build), with the tensors as in Szász, Hornos, Marsman and Gali (Phys. Rev. B 88, 075202). Each is under its method's name: the screened hybrid HSE06; DD-PBE0, an unscreened hybrid with a share of 1/ε∞ = 0.206 of exact exchange (with ε∞ from r²SCAN in our DFT code); the meta-GGA r²SCAN; or the GGA PBEsol. With less exact exchange a trapped carrier tends to spread further. The cell has 144 sites, on r²SCAN's lattice from our DFT code, with the Γ point alone, a cutoff of 400 eV and the PAW files O, Si_GW, Ta_sv_GW and Zr_sv_GW. The starting structure and the spin came from an earlier search over sites, shapes and spins, in r²SCAN and HSE06 in our DFT code. HSE06 relaxed it at that spin, aiming at forces under 0.05 eV/Å. Each method was then made self-consistent at that one structure and spin, from HSE06's orbitals. The contact term includes VASP's perturbative term for the core's polarisation at O, which VASP finds with a GGA's potential in every method. It leaves out the frozen core's polarisation at Si, Ta and Zr. No quadrupole coupling is given for Ta, as the field gradient there depends too much on the PAW file or on spin–orbit coupling. The calculation is scalar-relativistic, with no spin–orbit coupling, and so has no g shift and no orbital term. It has no vibrations either. Nuclear spins, moments and abundances are from EasySpin's table, after Stone (IAEA INDC(NDS)-0658 and 0650).", "lab_check": "For transition-metal guests' own nuclei, the method missed its check against 28 measured couplings: HSE06's median error in a coupling's size was 39%, with 8 within 30%. DD-PBE0's was 39%, r²SCAN's 51% and PBEsol's 48%. Even the 16 d³ and d⁵ ions of V to Fe, which have little orbital moment, were all too small in size in HSE06, by 30 to 57%. The 5 d⁷ and d⁸ ions of Co, Ni and Cu, whose orbital term is left out, were all too large, by 15 to 216%. For nuclei other than transition-metal guests' own, the method passed its check against 73 measured couplings of 45 centres: HSE06's median error in a coupling's size was 7%, with 65 within 30%. DD-PBE0's was 7%, r²SCAN's 10% and PBEsol's 19%. HSE06's median error in 16 measured quadrupole couplings' sizes was 8%, and 58 of 71 centres had the point group of their source's model. Signs weren't checked, and many of the measured values were read from abstracts or from others' tables. Another 8 measured centres have no finished calculation.", "known_error": "In tests in HSE06 on a few centres, the largest coupling of the atom with the most spin changed by up to 7% in a cell twice as large (5 centres, in SiC, AlN, Si₃N₄ and HfO₂), by up to 3% with a higher cutoff and finer grids (9 centres), and by under 1% when relaxed further (10). In the first two of those tests, weaker couplings changed by up to 11% and 6%. All of those were at the Γ point. For five more centres in smaller cells of InGaZnO₄, In₂O₃ and ZnO, three of them at a mean-value point, the higher cutoff and finer grids changed none by over 4%. In narrower gaps the spin reaches further, and the errors are larger: for Se⁺ in Si, in PBEsol, 512 sites on a mesh changed the nearest Si's coupling by about 20%, and a weaker one by over a factor of two. Each PAW file was tested on a few small radicals or free ions, against all-electron X2C in PySCF in the same functional, with the coupling's operator by our own code. Each isotope below has VASP's error in a for the worst test with s-like spin, and for the worst with pure p or d spin, whose a comes from polarisation alone, where there was such a test. Those errors are percentages of the all-electron HSE06 value, and a positive one lies on the side away from zero. With p or d spin, much of r²SCAN's and PBEsol's difference from HSE06 in a is this error in the core's treatment, so b and the atoms' spins compare the functionals more fairly. The field gradients weren't tested in that way. Quadrupole couplings of B, Zn, Ga, Ge and In may be somewhat off. Searching 61 defects again, with three times the random moves, found a lower state at 7 of their 183 stable charges (4%).", "definitions": "Couplings are for H = S·A·I, with the state's whole spin S, and include the sign of the isotope's magnetic moment. The isotropic part a is the contact term. The axial part b is half of the dipolar principal value of largest size, so an axial tensor has a + 2b along its axis and a − b across it. At g = 2, 28.0 MHz splits a line by 1 mT. Vzz is the electric field gradient's principal value of largest size, and η is |Vxx − Vyy|/|Vzz|. In the methods other than HSE06, b and Vzz are from the principal values whose axes lie nearest to HSE06's. An atom's spin is the net spin, in electrons, of all the space that is nearer to it than to any other atom, so a vacancy's is shared among its neighbours. The parts by angular momentum are those within its PAW sphere, which misses much of a diffuse orbital and can take in some of a neighbour's. Places are in Å from the defect's middle. They and the axes are in the Cartesian frame of the primitive cell below. A small v is a vacancy.", "notes": ["In the search this charge was never the lowest, at any Fermi level in the gap, so it would be seen only out of equilibrium, as after light or irradiation.", "No a is given in r²SCAN for Ta. In the other methods it may be well off too, through the PAW file. ", "A small a of Zr is rough, and wasn't used in finding the point group. The couplings were calculated with VASP's fine grid doubled. "], "structure_in_HSE06": {"in_words": "One Si lies 0.64 Å from a 7-fold site of Zr, with 3 O at 1.66 to 1.69 Å. One Ta lies on a 7-fold site of Zr, with 7 O at 1.95 to 2.27 Å. Those two atoms are 3.74 Å apart.", "atoms_as_element_x_y_z_spin": ["Si -1.40 1.20 -0.29 0.61", "Ta 1.40 -1.20 0.29 0.01", "O -2.02 -0.06 0.59 0.05", "O -2.59 2.36 -0.39 0.05", "O -1.59 0.66 -1.89 0.05", "O 0.95 0.04 -1.14 0.03", "O 3.08 -0.18 0.58 0.00", "O 2.57 -2.66 -0.41 0.00", "O 0.49 0.12 1.62 0.03", "O -0.08 -2.34 1.21 0.00", "O 2.22 -1.96 2.14 0.00", "O 0.28 -2.33 -1.32 0.00", "O -0.07 2.94 1.43 0.05", "O 0.41 3.03 -1.41 0.03", "Zr -3.36 1.83 -2.38 0.00"]}, "spin_on_all_atoms_by_element": {"HSE06": {"O": 0.34, "Si": 0.61, "Ta": 0.01, "Zr": 0.04}, "DD-PBE0": {"O": 0.34, "Si": 0.6, "Ta": 0.01, "Zr": 0.05}, "r²SCAN": {"O": 0.33, "Si": 0.61, "Ta": 0.01, "Zr": 0.05}, "PBEsol": {"O": 0.35, "Si": 0.56, "Ta": 0.01, "Zr": 0.07}}, "isotopes": {"²⁹Si": {"I": "1/2", "γ/2π_MHz/T": -8.465, "natural_abundance_percent": 4.6832, "tests_on_radicals": {"with s-like spin": {"all_electron_a_in_HSE06_MHz": -416, "VASP's_error_percent": {"HSE06": 1, "r²SCAN": -5, "PBEsol": 2}}, "with pure p spin": {"all_electron_a_in_HSE06_MHz": -145, "VASP's_error_percent": {"HSE06": 3, "r²SCAN": -15, "PBEsol": 8}}, "VASP's_error_in_b_in_HSE06_percent": -1}}, "¹⁸¹Ta": {"I": "7/2", "γ/2π_MHz/T": 5.163, "Q_barn": 3.17, "natural_abundance_percent": 99.988, "tests_on_radicals": {"with pure d spin": {"all_electron_a_in_HSE06_MHz": -978, "VASP's_error_percent": {"HSE06": 28, "r²SCAN": 41, "PBEsol": 19}}}}, "¹⁷O": {"I": "5/2", "γ/2π_MHz/T": -5.774, "Q_barn": -0.0256, "natural_abundance_percent": 0.038, "tests_on_radicals": {"with s-like spin": {"all_electron_a_in_HSE06_MHz": -275, "VASP's_error_percent": {"HSE06": 3, "r²SCAN": 15, "PBEsol": 6}}, "with pure p spin": {"all_electron_a_in_HSE06_MHz": -58.8, "VASP's_error_percent": {"HSE06": 5, "r²SCAN": 69, "PBEsol": 19}}, "VASP's_error_in_b_in_HSE06_percent": 2}}, "⁹¹Zr": {"I": "5/2", "γ/2π_MHz/T": -3.975, "Q_barn": -0.176, "natural_abundance_percent": 11.22, "tests_on_radicals": {"with pure d spin": {"all_electron_a_in_HSE06_MHz": 241, "VASP's_error_percent": {"HSE06": 16, "r²SCAN": 58}}, "with s-like spin": {"all_electron_a_in_HSE06_MHz": -255, "VASP's_error_percent": {"HSE06": -12, "r²SCAN": -9, "PBEsol": -10}}, "VASP's_error_in_b_in_HSE06_percent": 0}}}, "about_the_shells": "No symmetry was imposed on the runs. The approximate point group has those of the crystal's operations that keep the nearby atoms within 0.07 Å (0.2 Å in a flexible network, if its bonds match), and the main spins and their couplings within 15%, in HSE06 or on a mesh if one was run. Spins and tensors are averaged over it, since the supercell and its k-point often have less symmetry than the defect. Where they split like nuclei by more than that, the group found is too low. A shell is the nuclei of one element that lie about as far from the defect's middle and whose principal values match within about 5% of the largest, by symmetry or by chance. Its values are their mean, and its place, neighbours and axis are those of one of them. Only the defect's own atoms, those with the most spin and the most strongly coupled are given, and none that lies nearly as close to the defect's image in the next cell. The values are for one frozen structure, whose spin can be gathered on fewer atoms than ESR finds. A real centre that hops or tunnels between like distortions shows their average, and one on another of the host's sites may differ.", "approximate_point_group": "C1", "shells": [{"nucleus": "²⁹Si", "count": 1, "role": "the defect's own and the one with the most spin in HSE06", "place_Å": "-1.40 1.20 -0.29", "neighbours": "3 O at 1.66 to 1.69 Å", "spin_on_each_atom": {"HSE06": 0.611, "DD-PBE0": 0.605, "r²SCAN": 0.608, "PBEsol": 0.558}, "spin_in_its_sphere_in_HSE06": {"s": 0.174, "p": 0.174, "d": 0.007}, "isotropic_a_MHz": {"HSE06": -1624, "DD-PBE0": -1609, "r²SCAN": -1611, "PBEsol": -1490}, "axial_b_MHz": {"HSE06": -60.3, "DD-PBE0": -59.6, "r²SCAN": -59.3, "PBEsol": -53.2}, "principal_values_in_HSE06_MHz": [-1744, -1564, -1563], "axis_of_b_in_HSE06": "0.91 0.28 0.29"}, {"nucleus": "¹⁸¹Ta", "count": 1, "role": "the defect's own", "place_Å": "1.40 -1.20 0.29", "from_the_nearest_atom_with_the_most_spin_Å": 3.74, "neighbours": "7 O at 1.95 to 2.27 Å", "spin_on_each_atom": {"HSE06": 0.01, "DD-PBE0": 0.01, "r²SCAN": 0.012, "PBEsol": 0.015}, "spin_in_its_sphere_in_HSE06": {"s": 0.001, "d": 0.01}, "isotropic_a_MHz": {"HSE06": -8.56, "DD-PBE0": -10.5, "PBEsol": -9.08}, "axial_b_MHz": {"HSE06": -1.01, "DD-PBE0": -1.09, "r²SCAN": -1.04, "PBEsol": -1.61}, "principal_values_in_HSE06_MHz": [-10.6, -8.39, -6.7]}, {"nucleus": "¹⁷O", "count": 1, "place_Å": "-2.02 -0.06 0.59", "from_the_nearest_atom_with_the_most_spin_Å": 1.66, "neighbours": "1 Si at 1.66 Å and 2 Zr at 2.14 to 2.20 Å", "spin_on_each_atom": {"HSE06": 0.055, "DD-PBE0": 0.055, "r²SCAN": 0.052, "PBEsol": 0.053}, "spin_in_its_sphere_in_HSE06": {"s": 0.007, "p": 0.037}, "isotropic_a_MHz": {"HSE06": -64.7, "DD-PBE0": -64.3, "r²SCAN": -65.6, "PBEsol": -62.2}, "core's_part_of_a_in_HSE06_MHz": 5.53, "axial_b_MHz": {"HSE06": -8.77, "DD-PBE0": -8.75, "r²SCAN": -8.56, "PBEsol": -8.04}, "principal_values_in_HSE06_MHz": [-82.2, -56.7, -55.2], "axis_of_b_in_HSE06": "0.71 0.68 -0.18", "quadrupole_coupling_eQVzz/h_MHz": {"HSE06": -3.31, "DD-PBE0": -3.29, "r²SCAN": -3.17, "PBEsol": -3.15}, "η_in_HSE06": 0.56}, {"nucleus": "¹⁷O", "count": 1, "place_Å": "-2.59 2.36 -0.39", "from_the_nearest_atom_with_the_most_spin_Å": 1.67, "neighbours": "1 Si at 1.67 Å and 2 Zr at 2.12 to 2.20 Å", "spin_on_each_atom": {"HSE06": 0.054, "DD-PBE0": 0.054, "r²SCAN": 0.052, "PBEsol": 0.055}, "spin_in_its_sphere_in_HSE06": {"s": 0.005, "p": 0.041}, "isotropic_a_MHz": {"HSE06": -47.9, "DD-PBE0": -47.4, "r²SCAN": -49.0, "PBEsol": -44.9}, "core's_part_of_a_in_HSE06_MHz": 6.6, "axial_b_MHz": {"HSE06": -9.17, "DD-PBE0": -9.19, "r²SCAN": -9.03, "PBEsol": -8.69}, "principal_values_in_HSE06_MHz": [-66.3, -39.2, -38.3], "axis_of_b_in_HSE06": "0.93 -0.15 0.33", "quadrupole_coupling_eQVzz/h_MHz": {"HSE06": -2.9, "DD-PBE0": -2.86, "r²SCAN": -2.71, "PBEsol": -2.63}, "η_in_HSE06": 0.58}, {"nucleus": "¹⁷O", "count": 1, "place_Å": "-0.07 2.94 1.43", "from_the_nearest_atom_with_the_most_spin_Å": 2.79, "neighbours": "3 Zr at 2.08 to 2.14 Å", "spin_on_each_atom": {"HSE06": 0.052, "DD-PBE0": 0.052, "r²SCAN": 0.05, "PBEsol": 0.052}, "spin_in_its_sphere_in_HSE06": {"s": 0.005, "p": 0.021}, "isotropic_a_MHz": {"HSE06": -46.1, "DD-PBE0": -45.8, "r²SCAN": -49.1, "PBEsol": -42.7}, "core's_part_of_a_in_HSE06_MHz": 2.94, "axial_b_MHz": {"HSE06": -4.63, "DD-PBE0": -4.64, "r²SCAN": -4.6, "PBEsol": -4.32}, "principal_values_in_HSE06_MHz": [-55.4, -41.6, -41.4], "axis_of_b_in_HSE06": "0.36 0.67 0.65", "quadrupole_coupling_eQVzz/h_MHz": {"HSE06": 0.86, "DD-PBE0": 0.84, "r²SCAN": 0.86, "PBEsol": 0.73}, "η_in_HSE06": 0.55}, {"nucleus": "¹⁷O", "count": 1, "place_Å": "-1.59 0.66 -1.89", "from_the_nearest_atom_with_the_most_spin_Å": 1.69, "neighbours": "1 Si at 1.69 Å and 2 Zr at 2.13 to 2.18 Å", "spin_on_each_atom": {"HSE06": 0.051, "DD-PBE0": 0.051, "r²SCAN": 0.049, "PBEsol": 0.05}, "spin_in_its_sphere_in_HSE06": {"s": 0.004, "p": 0.037}, "isotropic_a_MHz": {"HSE06": -35.8, "DD-PBE0": -35.3, "r²SCAN": -37.1, "PBEsol": -32.2}, "core's_part_of_a_in_HSE06_MHz": 6.24, "axial_b_MHz": {"HSE06": -8.54, "DD-PBE0": -8.53, "r²SCAN": -8.33, "PBEsol": -7.94}, "principal_values_in_HSE06_MHz": [-52.8, -27.5, -26.9], "axis_of_b_in_HSE06": "0.61 0.30 0.73", "quadrupole_coupling_eQVzz/h_MHz": {"HSE06": 2.42, "DD-PBE0": 2.37, "r²SCAN": 2.16, "PBEsol": 2.12}, "η_in_HSE06": 0.87}, {"nucleus": "¹⁷O", "count": 1, "place_Å": "0.41 3.03 -1.41", "from_the_nearest_atom_with_the_most_spin_Å": 2.8, "neighbours": "3 Zr at 2.07 to 2.17 Å", "spin_on_each_atom": {"HSE06": 0.034, "DD-PBE0": 0.034, "r²SCAN": 0.033, "PBEsol": 0.034}, "spin_in_its_sphere_in_HSE06": {"s": 0.003, "p": 0.011}, "isotropic_a_MHz": {"HSE06": -26.9, "DD-PBE0": -26.8, "r²SCAN": -28.9, "PBEsol": -24.9}, "core's_part_of_a_in_HSE06_MHz": 1.53, "axial_b_MHz": {"HSE06": -2.7, "DD-PBE0": -2.69, "r²SCAN": -2.68, "PBEsol": -2.41}, "principal_values_in_HSE06_MHz": [-32.3, -24.3, -24.2], "axis_of_b_in_HSE06": "0.47 0.73 -0.50", "quadrupole_coupling_eQVzz/h_MHz": {"HSE06": -0.85, "DD-PBE0": -0.88, "r²SCAN": -0.96, "PBEsol": -1.0}, "η_in_HSE06": 0.06}, {"nucleus": "⁹¹Zr", "count": 1, "place_Å": "-3.76 -1.28 0.30", "from_the_nearest_atom_with_the_most_spin_Å": 3.47, "neighbours": "7 O at 2.04 to 2.28 Å", "spin_on_each_atom": {"HSE06": 0.011, "DD-PBE0": 0.012, "r²SCAN": 0.013, "PBEsol": 0.015}, "spin_in_its_sphere_in_HSE06": {"s": 0.003, "p": 0.001, "d": 0.009}, "isotropic_a_MHz": {"HSE06": -7.58, "DD-PBE0": -7.66, "r²SCAN": -6.68, "PBEsol": -6.77}, "axial_b_MHz": {"HSE06": -1.27, "DD-PBE0": -1.28, "r²SCAN": -1.18, "PBEsol": -1.37}, "principal_values_in_HSE06_MHz": [-10.1, -6.62, -6.02], "axis_of_b_in_HSE06": "0.82 0.55 0.18", "quadrupole_coupling_eQVzz/h_MHz": {"HSE06": -18.4, "DD-PBE0": -18.4, "r²SCAN": -18.4, "PBEsol": -17.9}, "η_in_HSE06": 0.75}], "agreement_between_methods": {"about": "Each is against HSE06. The overlap is 1 − Σ|s − s′|/Σ(|s| + |s′|) over all atoms, and is 1 where their spins are the same. The counts and the mean are over the shells above that have a principal value of 5 MHz or more in HSE06, and the mean is of the changes' sizes, in the principal value whose axis lies nearest to that of HSE06's largest. DD-PBE0 has nearly HSE06's share of exact exchange in this host, so their agreement is little test.", "DD-PBE0": {"overlap_of_the_atoms'_spins": 0.99, "shells_with_the_same_sign_of_a": "8 of 8", "same_strongest_shell": true, "mean_change_in_the_largest_principal_value_percent": 3}, "r²SCAN": {"overlap_of_the_atoms'_spins": 0.98, "shells_with_the_same_sign_of_a": "7 of 7", "same_strongest_shell": true, "mean_change_in_the_largest_principal_value_percent": 4}, "PBEsol": {"overlap_of_the_atoms'_spins": 0.94, "shells_with_the_same_sign_of_a": "8 of 8", "same_strongest_shell": true, "mean_change_in_the_largest_principal_value_percent": 8}}, "host_crystal": {"space_group": "P2_1/c", "primitive_cell_Å": ["5.1534 0.0000 -0.0098", "0.0000 5.2249 0.0000", "-0.8617 0.0000 5.2606"], "supercell_matrix": [[-1, -2, -1], [1, -2, 1], [-2, 1, 1]], "nearest_image_Å": 12.5}, "run_times": ["a rough start in PBEsol or PBEsol+U, an HSE06 relaxation, and the couplings in HSE06 and then in the three other methods, in VASP (144 atoms): 7,580 s on 16 vCPUs (AMD EPYC)."]}